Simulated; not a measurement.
{"material": "amorphous La₅₉Hf₂₉Al₁₂ oxide", "nominal_atomic_percent": {"Al": 4.54, "Hf": 10.96, "La": 22.31, "O": 62.19}, "how_its_cells_were_made": "The learned potential PET-MAD-S 1.6 cooled 6 melts of about 100 atoms (starting temperature 4200 to 4500 K) at 92 to 290 K/ps, with its pressure corrected to DFT's, to 45% of their starting temperature, and then to 300 K in a few ps. VASP, in r²SCAN+rVV10 without spin, then relaxed each glass's atoms and volume at 0 K. Springs kept the hot anions from pairing. So fast a quench leaves more disorder than a real glass has, and the composition may really crystallise or unmix.", "cell": "Number 6 of 6. One cell's values scatter about the glass's.", "atoms_in_the_cell": {"Al": 4, "Hf": 11, "La": 22, "O": 61}, "structure": {"method": "A learned potential's quench, last relaxed in r²SCAN+rVV10 by our DFT code.", "cubic_cell_side_angstrom": 11.585, "positions_angstrom": {"Al": [[4.57, 10.27, 5.5], [6.75, 11.38, 6.73], [6.96, 9.07, 10.22], [1.5, 11.46, 11.22]], "Hf": [[5.89, 4.43, 7.57], [8.62, 6.53, 3.19], [9.31, 7.39, 0.17], [6.28, 11.53, 3.4], [4.29, 3.7, 9.97], [9.87, 0.18, 5.8], [3.23, 9.11, 10.79], [8.6, 2.22, 8.0], [1.15, 8.31, 1.22], [10.52, 5.06, 9.19], [11.18, 8.33, 4.03]], "La": [[7.14, 0.91, 0.21], [3.72, 1.93, 5.85], [1.21, 0.22, 3.58], [7.93, 4.24, 11.21], [2.97, 7.86, 4.05], [0.77, 1.91, 8.11], [8.89, 2.66, 3.5], [9.74, 11.04, 9.77], [9.44, 10.58, 2.35], [2.29, 5.21, 7.37], [11.0, 2.08, 0.64], [9.55, 4.83, 6.0], [1.69, 10.12, 6.9], [9.07, 8.41, 7.13], [3.46, 2.22, 1.4], [1.35, 4.24, 3.84], [4.69, 0.47, 9.03], [0.31, 8.11, 9.51], [5.03, 7.9, 7.93], [1.52, 5.06, 11.39], [5.58, 5.59, 4.43], [5.66, 8.43, 1.77]], "O": [[7.91, 4.86, 4.14], [5.61, 1.4, 2.3], [9.54, 0.12, 0.39], [5.15, 8.87, 10.42], [8.17, 0.33, 3.93], [1.75, 3.29, 6.34], [5.25, 3.73, 5.77], [10.99, 9.57, 7.89], [10.92, 4.0, 10.86], [1.57, 0.73, 1.16], [6.14, 6.24, 6.62], [0.99, 8.43, 5.37], [0.37, 9.69, 2.56], [1.23, 3.57, 1.59], [9.78, 7.06, 4.84], [4.96, 1.96, 10.87], [10.17, 6.42, 7.66], [8.29, 10.62, 6.54], [5.69, 0.31, 5.36], [10.05, 0.76, 7.82], [2.25, 7.37, 11.19], [0.3, 0.37, 5.87], [2.72, 0.6, 7.76], [5.17, 9.83, 3.83], [0.34, 0.75, 10.24], [4.49, 6.72, 2.76], [7.24, 10.81, 10.2], [5.39, 10.34, 7.22], [2.28, 3.58, 9.46], [10.23, 9.99, 4.67], [9.11, 2.08, 5.83], [8.53, 5.8, 1.33], [7.0, 7.46, 3.46], [8.57, 2.15, 9.98], [8.51, 2.63, 1.24], [0.74, 5.83, 9.15], [11.37, 7.15, 0.18], [3.17, 11.17, 10.7], [9.09, 6.0, 10.26], [6.93, 1.13, 7.82], [7.03, 10.58, 1.79], [3.12, 9.0, 1.37], [10.7, 1.1, 2.99], [7.24, 8.4, 8.61], [2.63, 8.84, 8.85], [0.96, 7.09, 2.87], [9.72, 8.8, 10.33], [3.84, 8.69, 6.06], [7.43, 8.19, 0.1], [6.18, 4.4, 9.73], [10.71, 4.14, 4.14], [3.02, 11.1, 5.12], [10.46, 3.53, 7.93], [2.68, 2.21, 3.68], [4.63, 2.73, 8.14], [7.86, 4.04, 7.54], [3.71, 4.23, 0.24], [4.24, 5.49, 8.46], [1.0, 9.75, 11.24], [9.7, 8.09, 2.23], [2.89, 5.76, 5.09]]}}, "density": {"method": "The volume that VASP's r²SCAN+rVV10 gave after the learned potential's quench.", "known_error": "It was 4% from the measured density (root mean square) in 45 oxide glasses and dense films.", "g_per_cm3": 6.52}, "thermal_conductivity": {"method": "Calculated by the harmonic theory of Allen and Feldman, in r²SCAN+rVV10 without spin, by our plane-wave PAW DFT code. That relaxed the cell's atoms again at its volume, to 0.003 eV/Å, and found its force constants by perturbation theory, at 500 eV and Γ. They were interpolated to 4×4×4 wavevectors, with the long-ranged forces of the Born charges. A mode's diffusivity sums its couplings to the others by the heat flux, and we gave that sum's delta function a Gaussian's standard deviation of 0.93 meV, which is four spacings of the lower half of the modes. The modes have Bose–Einstein statistics, and the structure is frozen at every temperature. Anharmonicity, the long free paths of sound waves, any electrons' heat and a film's interfaces are left out.", "known_error": "It usually reads low, and it failed its check on films. For about 55 bulk oxide glasses at room temperature, it gave a median 0.8 of the measured value, and 0.65 to 1.1 for eight in ten. About a quarter of those were measured as diffusivities, which we multiplied by our own heat capacities. For 19 oxide and nitride films the median was 0.8 too, but that range was 0.5 to 1.6, and it predicted the changes between one laboratory's films no better than assuming none. In–Zn and In–Ga–Zn oxides read 0.45 to 0.75, and no oxide of Hf or Zr could be checked. Other temperatures are nearly unchecked, and the cold values can be much lower still, as Si₃N₄'s was at 100 K.", "at_300_k_w_per_m_k": 0.68, "along_x_y_and_z_at_300_k_w_per_m_k": [0.676, 0.622, 0.74], "by_temperature_w_per_m_k": {"100 K": 0.37, "150 K": 0.495, "200 K": 0.581, "250 K": 0.64, "300 K": 0.68, "400 K": 0.727, "500 K": 0.753, "600 K": 0.768}}, "dielectric_response": {"method": "Perturbation theory in r²SCAN+rVV10 by our DFT code, on a shifted 2×2×2 mesh, with the ions' part from the harmonic modes at Γ. One soft mode can dominate that part in a cell.", "known_error": "These weren't themselves checked against measurements. In 356 oxide cells both constants were a median 2% above those of a method in VASP, whose static constant erred by about 25% against measured oxides. That one was 1.6 to 1.8 times too high for five of nine films with much La or Zr, and only 0.4 to 0.6 of the four highest measured constants, those of Nb₂O₅, SrTa₂O₆, LaLuO₃ and a bismuth borate.", "electronic_dielectric_constant": 3.92, "static_dielectric_constant": 20.0, "mean_born_charges_e": {"Al": 2.78, "Hf": 4.55, "La": 4.06, "O": -2.47}}, "notes_on_the_results": {"remarks": ["1 of the 6 melts showed Bragg peaks at first, and ended amorphous only when cooled again, faster."]}, "run_times": ["r²SCAN+rVV10 relaxation, perturbation theory with a field and Allen–Feldman sums in our DFT code (98 atoms): 790 s on 16 vCPUs (AMD EPYC)."]}